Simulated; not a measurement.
{"formula": "Ca5SeS4", "space_group": "C2/m", "property": "elastic stiffness", "method": {"name": "r²SCAN, from the stresses under strains of about 1% with the atoms relaxed, at 0 K", "program": "dft", "known_error": "In our tests of r²SCAN on semiconductors and insulators without moments, the bulk modulus was typically 6% from the measured one (167 crystals), and the shear modulus 4%, mostly too high (57)."}, "notes": ["The constants are the independent ones, in Voigt's notation, with x along a and y in the plane of a and b.", "The first three moduli are a polycrystal's, as Hill's means of Reuss's and Voigt's bounds, and they give the sound speeds and the Debye temperature. The hydrostatic bulk modulus is a single crystal's, in the limit of zero pressure. The minimum conductivity is Cahill's estimate of what vibrations alone would carry in the same solid fully disordered, at high temperature, and isn't the crystal's.", "An elastically stable crystal can still have unstable vibrations.", "The remaining notes are on the crystal's structure and ground state.", "The gap in r²SCAN is typically 20 to 30% too narrow, by our tests."], "structure": {"cell": {"a": 13.471, "b": 4.06, "c": 9.952, "beta": 119.5}, "sites": [["Ca", "2a", 0, 0, 0], ["Ca", "4i", 0.2022, 0, 0.805], ["Ca", "4i", 0.3968, 0, 0.6038], ["Se", "2c", 0, 0, 0.5], ["S", "4i", 0.2004, 0, 0.298], ["S", "4i", 0.4006, 0, 0.0993]], "relaxed_in": "r²SCAN", "starting_structure": "a calculated one from the Alexandria database"}, "values": {"bulk_modulus_GPa": 59.2, "shear_modulus_GPa": 41.6, "young_modulus_GPa": 101, "poisson_ratio": 0.22, "elastically_stable": true, "elastic_constants_GPa": {"C11": 107, "C12": 39.0, "C13": 31.8, "C22": 112, "C23": 26.7, "C33": 119, "C44": 38.4, "C55": 43.5, "C66": 50.7, "C15": -3.5, "C25": -7.5, "C35": 10.9, "C46": -7.5}, "density_g_per_cm3": 2.86, "hydrostatic_bulk_modulus_GPa": 59.2, "bulk_modulus_bounds_GPa": [59.2, 59.2], "shear_modulus_bounds_GPa": [40.6, 42.6], "universal_anisotropy_index": 0.24, "bulk_over_shear_modulus": 1.42, "young_moduli_along_x_y_z_GPa": [88.6, 94.5, 103], "linear_compressibilities_along_x_y_z_per_TPa": [5.63, 5.61, 5.65], "longitudinal_sound_speed_km_per_s": 6.33, "transverse_sound_speed_km_per_s": 3.81, "mean_sound_speed_km_per_s": 4.22, "debye_temperature_K": 437, "minimum_lattice_thermal_conductivity_W_per_m_K": 0.94}, "ground_state": {"method": "r²SCAN", "program": "dft", "energy_above_hull_meV_per_atom": 6, "magnetic_order": "none"}, "run_times": {"this_property": ["r²SCAN relaxation in a fixed cell for the elastic constants, 8 runs (10 atoms, 108 k-points): from 8 s (2 steps) to 15 s (3 steps) on 16 vCPUs (AMD EPYC), summing to 90 s."]}}